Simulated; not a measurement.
{"formula": "Ba2AgZn2Al", "space_group": "Ibam", "property": "optical response and colour of a metal", "method": {"name": "r²SCAN", "program": "dft", "known_error": "In our tests on 21 metals, its reflectance near 633 nm missed the measured one by 4 percentage points in the median, but by 19 to 28 in copper, TiN and AuAl₂, and in an earlier test by 38 in VN."}, "notes": ["The spectrum is that of independent particles, without local fields or spin–orbit coupling. The free electrons' damping isn't calculated, but taken as 0.1 eV. The transitions between bands are smeared by 0.1 eV, and their lifetimes, which would smooth peaks and dips, are left out.", "A reflectance is a flat surface's at normal incidence, and the colour is that of its mirror reflection in daylight. They and ε are means over polarisations. The film is free-standing and has that mean ε, and the sunlight is AM1.5G. The sphere is far smaller than the wavelength, and a value for a range is a mean over photon energy. The dip is the lowest clear local minimum from 390 to 750 nm, and its place is only rough.", "Local fields would change ε most for light polarised perpendicular to its layers.", "The lowest plasmon is taken as the first energy at which ε₁ rises through zero with an ε₂ under 2, or under 5 if that zero is sharp. The strongest peak of energy loss can lie far higher. Over 8 eV ε₁ often grazes zero, so the plasmon can be many eV wide, and another zero could have counted. Its energy hasn't been tested against measurement."], "values": {"unscreened_plasma_energy_of_free_electrons_eV": 3.1, "least_unscreened_plasma_energy_over_polarisations_eV": 1.67, "polarisation_of_plasmon_and_onset": "along a", "lowest_plasmon_eV": 9.43, "interband_onset_eV": null, "reflectance_percent": {"450 nm": 58, "550 nm": 59, "633 nm": 60, "650 nm": 60}, "permittivity_at_633_nm": {"ε1": -5.4, "ε2": 17}, "dip_in_reflectance": {"wavelength_nm": 390, "reflectance_percent": 48}, "interband_ε2": {"0.5 eV": 57, "0.75 eV": 43, "1 eV": 31, "1.25 eV": 27, "1.5 eV": 22, "2 eV": 16, "3 eV": 7.4, "5 eV": 3.9}, "plasmonic_quality_−ε1/ε2_at_633_nm": 0.32, "colour_CIELAB": {"L*": 81, "a*": 1, "b*": 2, "C*": 2}, "sunlight_absorbed_by_an_opaque_piece_percent": 39, "daylight_through_a_10_nm_film_percent": 31, "width_of_hyperbolic_range_eV": 0.0, "absorption_of_a_small_sphere_in_water_um2_per_um3": {"400 to 700 nm": 25, "700 to 1350 nm": 5.2}, "mean_interband_ε2_from_800_to_2500_nm": 34}, "structure": {"cell": {"a": 6.357, "b": 16.965, "c": 6.417}, "sites": [["Ba", "8j", 0.2458, 0.1579, 0], ["Ag", "4a", 0, 0, 0.25], ["Zn", "8j", 0.2346, 0.4135, 0], ["Al", "4b", 0.5, 0, 0.25]], "relaxed_in": "r²SCAN", "starting_structure": "a calculated one from the Alexandria database"}, "ground_state": {"method": "r²SCAN", "program": "dft", "energy_above_hull_meV_per_atom": 58, "magnetic_order": "none"}, "notes_on_the_results": {"notes": ["The free electrons' plasma energy is 3.10 eV (3.7 along a, 1.7 along b and 3.5 along c). The plasmon is given for light polarised along a, where the crystal conducts best. With the transitions between bands, the lowest plasmon lies at 9.43 eV, where that polarisation's ε₁ rises through zero and ε₂, with the free electrons' part, is 0.73.", "For light polarised along a, the ε₂ of the transitions between bands is already over 1 at 0.3 eV, the lowest energy that is looked at, so no onset is given. A clear window, in which it stays under 1 just above the plasmon, is looked for only where the plasmon lies under 5 eV.", "At 633 nm, depending on the polarisation, it reflects 56% along a, 58% along b and 65% along c, a contrast of 9 points.", "The absorption of a small sphere of it in water has no strong, clear peak between 0.5 and 5 eV, but rises to 115 μm² per μm³ by 5 eV. The sphere's plasmon needs ε₁ near −3.5 and a small ε₂.", "From 0.33 eV to 1.90 eV, ε₁ is negative for one polarisation and positive for another. But to count as hyperbolic it has to be larger in size than ε₂ in both, and no such range is 0.05 eV wide. Within that stretch it comes nearest at 1.07 eV, where ε is −22 + 36i along a, 15 + 24i along b and −11 + 31i along c."]}, "run_times": {"this_property": ["r²SCAN single point with independent-particle optics (12 atoms, 200 k-points, 100-point k-mesh for the optics, 181 bands, k·p interpolation between the k-points): 2.4 min on 4 vCPUs (AMD EPYC)."]}}